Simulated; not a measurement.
{"formula": "MgZrO3", "space_group": "R-3", "property": "Seebeck coefficient against doping and temperature", "of": {"carriers": "electrons"}, "method": {"name": "Boltzmann equation at a constant relaxation time, on HSE06's bands with spin–orbit coupling, as our own script fitted them to its levels and r²SCAN's", "program": "The DFT code and BoltzTraP2 26.3.1", "known_error": "In our only tests with gaps over 1 eV in r²SCAN, on three oxides and TiCoSb, whose gaps reach 2.2 eV, it fell short of all 14 measured coefficients, typically by a third."}, "notes": ["BoltzTraP2 interpolated the bands from 299 k-points that symmetry leaves distinct, and misses further points near the edges by about 2 meV.", "Each mass is that of one parabolic band with as many electrons and the same conductivity or Seebeck coefficient.", "The values without an axis are for grains of all orientations side by side.", "While one sign of carrier conducts, the coefficient depends on how the relaxation time changes with energy, and not on its length. The second set of values has scattering in proportion to the density of states, which in doped crystals missed measurements by more, nearly always falling short, and sometimes had the wrong sign.", "Doping only moves the Fermi level in the static crystal's bands, which is crude at 10²¹ per cm³. Phonon drag and polarons are left out, and whether the crystal can be so doped or so heated isn't calculated.", "The remaining notes are on the crystal's structure and ground state.", "The gap in r²SCAN is typically 20 to 30% too narrow, by our tests."], "caution": "Some of these results are doubtful; see the notes after them.", "values": {"net_doping_per_cm3": [1e+18, 1e+19, 1e+20, 1e+21], "seebeck_coefficient_microvolt_per_K": {"300 K": [-789, -591, -392, -194], "600 K": [-828, -630, -431, -230], "900 K": [-848, -650, -451, -250]}, "seebeck_coefficient_with_scattering_by_density_of_states_microvolt_per_K": {"300 K": [-782, -584, -387, -201], "600 K": [-845, -646, -448, -250], "900 K": [-868, -669, -471, -271]}, "seebeck_coefficient_by_axis_microvolt_per_K": {"a": {"300 K": [-792, -594, -396, -197], "600 K": [-830, -631, -432, -231], "900 K": [-848, -649, -450, -250]}, "c": {"300 K": [-770, -572, -374, -178], "600 K": [-817, -619, -420, -220], "900 K": [-851, -652, -454, -256]}}, "conductivity_over_relaxation_time_1e18_per_ohm_m_s": {"300 K": [0.0088, 0.088, 0.88, 8.5], "600 K": [0.0075, 0.075, 0.74, 7.2], "900 K": [0.0065, 0.065, 0.65, 6.3]}, "conductivity_over_relaxation_time_by_axis_1e18_per_ohm_m_s": {"a": {"300 K": [0.011, 0.11, 1.1, 11], "600 K": [0.0097, 0.097, 0.97, 9.4], "900 K": [0.0085, 0.085, 0.85, 8.3]}, "c": {"300 K": [0.004, 0.04, 0.4, 3.6], "600 K": [0.003, 0.03, 0.3, 2.8], "900 K": [0.0025, 0.025, 0.25, 2.4]}}, "fermi_level_above_the_conduction_band_bottom_eV": {"300 K": [-0.18, -0.12, -0.06, 0.01], "600 K": [-0.41, -0.29, -0.17, -0.04], "900 K": [-0.64, -0.46, -0.28, -0.09]}, "conductivity_mass_in_electron_masses": {"300 K": [3.2, 3.2, 3.2, 3.3], "600 K": [3.8, 3.8, 3.8, 3.9], "900 K": [4.3, 4.3, 4.3, 4.5]}, "seebeck_mass_in_electron_masses": {"300 K": [9.9, 9.9, 9.8, 9.1], "600 K": [6.7, 6.7, 6.6, 6.2], "900 K": [5.2, 5.2, 5.2, 4.9]}, "highest_power_factor_over_relaxation_time_1e10_W_per_m_K2_s": {"300 K": 32, "600 K": 38, "900 K": 40}, "doping_at_that_power_factor_per_cm3": {"300 K": 1e+21, "600 K": 1e+21, "900 K": 1e+21}, "seebeck_coefficient_at_that_power_factor_microvolt_per_K": {"300 K": -194, "600 K": -230, "900 K": -250}, "gap_of_these_bands_eV": 6.22}, "structure": {"cell": {"a": 5.335, "c": 14.124}, "sites": [["Mg", "6c", 0, 0, 0.1456], ["Zr", "6c", 0, 0, 0.3588], ["O", "18f", 0.0034, 0.3013, 0.251]], "relaxed_in": "r²SCAN", "starting_structure": "a calculated one from the Alexandria database"}, "ground_state": {"method": "r²SCAN", "program": "dft", "energy_above_hull_meV_per_atom": 70, "magnetic_order": "none"}, "notes_on_the_results": {"notes": ["The bands are r²SCAN's, corrected by a fit to HSE06's own levels at 46 k-points. Near the edges the fit misses a point that is left out of it by about 5 meV, on average.", "The bands have a gap of 6.22 eV, against a gap of 5.11 eV in r²SCAN with spin–orbit coupling.", "Within 0.3 eV of their bottom, the conduction bands have minima at a point near k = (0.21, 0.33, 0.56) (6 valleys) and at the zone-boundary point k = (0.5, 0, 0.5) (3 valleys, 0.28 eV higher). Here k is in the reciprocal axes of the conventional cell. Valleys with a barrier of under 15 meV between them count as one.", "The highest power factor is sought among the dopings of 10¹⁷ to 10²¹ per cm³ that give the coefficient the carriers' own sign, and leave the Fermi level within 0.5 eV of the gap. At 300, 600 and 900 K it is still rising at one of those limits.", "The remaining notes are on the crystal's structure and ground state.", "Another structure of this formula, one from Alexandria in space group R3c, lies 23 meV per atom below the crystal."]}, "run_times": {"this_property": ["r²SCAN+SOC single point with band energies, 5 runs (10 atoms, 98 k-points): from 7 s (bands at 10 k-points) to 19 s (bands at 134 k-points) on 16 vCPUs (AMD EPYC), summing to 55 s.", "Gaussian-process model of a hybrid's correction to the bands, 3 runs: 2 to 3 s each on 4 vCPUs (Intel Xeon), summing to 7 s.", "HSE06+SOC single point with band energies, 2 runs (10 atoms, 50 k-points, light settings): 58 s (bands at 16 k-points) and 68 s (bands at 20 k-points) on 16 vCPUs (AMD EPYC).", "BoltzTraP2, band interpolation and Boltzmann transport (10 atoms, 11 bands, 299 irreducible k-points): 8 s on 4 vCPUs (Intel Xeon).", "BoltzTraP2, band interpolation and search for valleys (10 atoms, 11 bands, 299 irreducible k-points): 2 s on 4 vCPUs (Intel Xeon).", "Together these used 49 vCPU-minutes."]}}